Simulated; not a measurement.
{"defect": "interstitial C", "place": "0.9 Å into the amorphous SiO₂ from interface 2, 4H-SiC(11-20) under nitrided SiO₂", "stack": "nitrided SiO₂ on 4H-SiC(11-20)", "series": ["interstitial C in a stack of nitrided SiO₂ on 4H-SiC(11-20), by its depth at interface 2, 4H-SiC(11-20) under nitrided SiO₂"], "model": "The clean cell has 251 atoms and is 10.7 × 10.1 Å in the plane. It repeats 15 Å of 4H-SiC and 12 Å of amorphous SiO₂, with no vacuum. In the plane the 4H-SiC has r²SCAN's lattice constant (a = 3.078 Å). The film is one small, fully bonded network of about 2.3 g/cm³, which stands in for the glass. Each face has seven Si–O and one C–Si bonds to the film, with six threefold N atoms in place of C. The cell is one of 48 networks that were annealed by switching bonds under a model of springs, with four H atoms on chosen sorts of site. The learned potential PET-MAD relaxed the lowest, and r²SCAN chose among eight for a low energy, a clean gap, a small field in the channel and a usual density. The cell was aged until 47 anneals and pushes with PET-MAD proposed nothing that r²SCAN put 0.01 eV lower. r²SCAN then relaxed its atoms and its period. A real interface has many local structures, and this is only one.", "method": "Plane-wave PAW DFT in our DFT code, with waves that fade out about a cutoff of 510 eV and end at 561, the one k-point (¼, ¼, ¼) and 0.01 eV of Gaussian smearing. The meta-GGA r²SCAN and the screened hybrid HSE06 each relaxed all the atoms, at a fixed lattice. The learned potential PET-MAD, which knows no charge, relaxed 78 starts near this site and proposed 24 forms. Rough neutral single points, and then the relaxed states' orbitals, suggested which charges could be stable with the Fermi level between about -1.6 and 4.7 eV on HSE06's scale below. No charge past ±4 was tried, nor past ±2 in a cell that differs from the clean one only by an O atom or an added H. r²SCAN relaxed the likeliest forms, and some that were built by rule, with the charge +2, +1, 0, −1, −2 or −3. In each charge that it held, it also relaxed any new form among the lowest two that another learned potential found from those forms and 32 or more distortions. That search had two rounds, whose starts and forms are counted together, repeats included. The second had more and other distortions, and handed up to twice as many forms to r²SCAN. HSE06 relaxed the lowest of them and further starts, with the charge +2, +1, 0, −1 or −2. Each charge's lowest state was then solved again, in every functional, with a free spin and a search for lower electronic states. A charge counts only if it stays at the defect. Its periodic images are removed by this study's own solution of Komsa and Pasquarello's model, with a Gaussian charge and a fitted dipole between layers of calculated permittivity, lined up at the far atoms. As a check, HSE06 relaxed each state again in a cell of twice the area, without that search. A layer's band edges are calculated apart, in the same functional on a k-mesh, and lined up by the potential at its inner atoms. They are the bulk material's, and lack a thin layer's confinement, though a monolayer's are those of the lone sheet. A crystal's have r²SCAN's shift from spin–orbit coupling, which nothing else has, and a glass's lie in the tails of its bands. No energy has vibrations or temperature.", "known_errors": "Against 10 measured levels of dangling bonds at Si and SiC under SiO₂, HSE06 was 0.58 eV off on average (28% of the gap). That failed our check, as it did no better between like cases than predicting no change. On Si its +1/0 levels were on average 0.31 eV too low (28%), and its 0/−1 levels 0.13 eV too high (12%). On SiC those of a C adatom over a second-layer C, which may not be the measured centre, were 2.01 eV too high (62%). On the hollow site, which was tried afterwards, its +1/0 level was 0.43 eV too low (13%), and its 0/−1 level 0.92 eV too high (28%). Against 46 measured levels of main-group defects in bulk crystals, placed in the middle of such stacks' channels, HSE06 gave a value for 43, and was 0.13 eV off on average (7% of the gap). That missed our marks, but beat predicting no change between like cases. Against 24 measured levels of transition metals placed likewise, HSE06 was 0.18 eV off on average (13% of the gap). That passed our check. Against 9 measured levels in insulators, which are less surely assigned, HSE06 gave a value for 7, and was 0.54 eV off on average (8% of the insulator's calculated gap), mostly too low. That missed our marks, but beat predicting no change between like cases. Against 36 measured valence offsets at insulators, HSE06 was 0.73 eV off on average (36% of their size), mostly too low. That missed our marks, but beat predicting no change between like cases. HSE06's isotropic hyperfine couplings were a median of 22% from 9 measured ones. That missed our marks, but beat predicting no change between like cases. A 4×4 k-mesh moved r²SCAN's formation energies of seven defects by up to 0.03 eV (about 1%) in a stack on Si that is 12 Å wide, and a Si vacancy's by 0.18 eV (about 5%) in one of 11 Å. The search for forms had one round unless the method says two, and it can miss a lower one, above all in a glass. After one round, a harder search put some charge over 0.1 eV lower in r²SCAN in 18 of 70 random defects, by 0.55 eV on average (19% of those formation energies) and up to 1.3. After two, a third round did so in 8 of 50 others, by 0.47 eV on average (23% of those formation energies) and up to 1.0. A state with fewer than two unpaired electrons had our DFT code's light search for lower electronic states, and its standard one lowered none of 180 such states. In 139 defects, VASP's r²SCAN levels on the same structures differed by 0.02 eV on average (0.8% of the first layer's HSE06 gap).", "notes": ["In HSE06 these atoms have left their sites in the clean stack, by up to 1.6 Å: in charge −2, O223. The energies and levels of such a charge include that rearrangement.", "In HSE06's charge −1 and −2 one of the stack's own H atoms has left its bond (C14–H163), which makes another defect. Its energy and levels include that reaction.", "In HSE06's charge −1 the added atom has pushed one of the stack's own over 2 Å away. The place given is the added atom's, and the trap may lie several Å from it.", "The defect may have further levels in its own layer's wider gap, since a charge whose orbital lies in the bands of 4H-SiC can't be kept on it here.", "At a level outside the gap of 4H-SiC, one of the two charges would in time give its carrier to those bands. It stays at the defect here, since this thin cell's gap is wider or its own atoms hold it."], "conventions": "Edges, levels and orbitals count from each functional's own valence edge of 4H-SiC, where that layer comes nearest to the defect. A formation energy has the Fermi level there, and exchanges atoms with graphite. A solid element has its r²SCAN structure, a dense k-mesh, and no spin unless it's Cr, Mn, Fe, Co or Ni. Atoms keep their numbers in the clean stack. The near atoms' places count from the defect's centre, with z across the layers. Each is at its periodic image nearest that, so a bond may cross the cell's edge. An IAO charge is an atom's charge in our DFT code's intrinsic atomic orbitals. A distortion includes any shift of whole layers against each other, which so small a cell can exaggerate.", "band_edges_eV": {"HSE06": {"4H-SiC": {"valence": 0.0, "conduction": 3.13}, "amorphous SiO₂": {"valence": -2.59, "conduction": 4.88}}, "HISS": {"4H-SiC": {"valence": 0.0, "conduction": 3.67}, "amorphous SiO₂": {"valence": -2.97, "conduction": 5.57}}, "TASK": {"4H-SiC": {"valence": 0.0, "conduction": 2.96}, "amorphous SiO₂": {"valence": -2.42, "conduction": 6.08}}, "r²SCAN": {"4H-SiC": {"valence": 0.0, "conduction": 2.6}, "amorphous SiO₂": {"valence": -2.16, "conduction": 4.2}}, "G₀W₀ from HSE06, in the bulk crystal, on HSE06's scale, with no like correction to the defect's levels": {"known_error": "G₀W₀'s edges aren't shown to be better than the hybrids'. It has no vertex terms or vibrations, its gap of Si is 1.41 eV, or 26% over the 1.12 measured at room temperature, and a start from r²SCAN made seven crystals' gaps 6 to 15% narrower.", "4H-SiC": {"valence": -0.68, "conduction": 3.01}}}, "lowest held charges as the Fermi level rises through the gap of 4H-SiC": {"HSE06": ["+1", "0", "−1"], "HISS": ["+2", "0", "−1"], "TASK": ["+1", "0", "−1"], "r²SCAN": ["0", "−1"]}, "charge_transition_levels": [{"charges": "+2/+1", "eV": {"HSE06": -0.03, "HISS": 0.39, "TASK": -0.39, "r²SCAN": -0.49}, "against 4H-SiC": {"under the valence edge": ["HSE06", "TASK", "r²SCAN"], "in the gap": ["HISS"]}, "in_HSE06": {"both_charges_can_be_the_lowest": true, "mass_weighted_distortion_angstrom_root_u": 11.7, "note": "The two charges differ in their bonds, so the distortion and any relaxation energy include that rebonding, which may have a barrier.", "from the edges of 4H-SiC, eV": {"over_valence": -0.03, "under_conduction": 3.16}, "from the edges of amorphous SiO₂, eV": {"over_valence": 2.57, "under_conduction": 4.91}, "at the fixed atoms of charge +2": {"vertical_level_eV": 1.93, "relaxation_energy_eV": 1.95}, "eV in a cell of twice the area": -0.01}}, {"charges": "+1/0", "eV": {"HSE06": 0.16, "HISS": 0.3, "TASK": 0.01, "r²SCAN": -0.05}, "against 4H-SiC": {"in the gap": ["HSE06", "HISS", "TASK"], "under the valence edge": ["r²SCAN"]}, "in_HSE06": {"both_charges_can_be_the_lowest": true, "mass_weighted_distortion_angstrom_root_u": 1.3, "from the edges of 4H-SiC, eV": {"over_valence": 0.16, "under_conduction": 2.98}, "from the edges of amorphous SiO₂, eV": {"over_valence": 2.75, "under_conduction": 4.72}, "at the fixed atoms of charge +1": {"vertical_level_eV": 0.94, "relaxation_energy_eV": 0.79}, "at the fixed atoms of charge 0": {"vertical_level_eV": -0.17}, "eV in a cell of twice the area": 0.13}}, {"charges": "0/−1", "eV": {"HSE06": 2.92, "HISS": 3.18, "TASK": 2.38, "r²SCAN": 2.27}, "against 4H-SiC": {"in the gap": ["HSE06", "HISS", "TASK", "r²SCAN"]}, "in_HSE06": {"both_charges_can_be_the_lowest": true, "mass_weighted_distortion_angstrom_root_u": 18.7, "note": "The two charges differ in their bonds, so the distortion and any relaxation energy include that rebonding, which may have a barrier.", "from the edges of 4H-SiC, eV": {"over_valence": 2.92, "under_conduction": 0.22}, "from the edges of amorphous SiO₂, eV": {"over_valence": 5.51, "under_conduction": 1.96}, "at the fixed atoms of charge 0": {"vertical_level_eV": 3.58}, "at the fixed atoms of charge −1": {"vertical_level_eV": 1.54, "relaxation_energy_eV": 1.38}, "eV in a cell of twice the area": 2.88}}, {"charges": "−1/−2", "eV": {"HSE06": 3.63, "HISS": 4.17, "TASK": 3.23, "r²SCAN": 3.21}, "against 4H-SiC": {"over the conduction edge": ["HSE06", "HISS", "TASK", "r²SCAN"]}, "in_HSE06": {"both_charges_can_be_the_lowest": true, "mass_weighted_distortion_angstrom_root_u": 6.3, "note": "The two charges differ in their bonds, so the distortion and any relaxation energy include that rebonding, which may have a barrier.", "from the edges of 4H-SiC, eV": {"over_valence": 3.63, "under_conduction": -0.49}, "from the edges of amorphous SiO₂, eV": {"over_valence": 6.22, "under_conduction": 1.25}, "at the fixed atoms of charge −2": {"vertical_level_eV": 1.59, "relaxation_energy_eV": 2.04}, "eV in a cell of twice the area": 3.62}}], "U = E(q+1) + E(q−1) − 2E(q), in eV, by q": {"+1": {"HSE06": 0.18, "HISS": -0.09, "TASK": 0.4, "r²SCAN": 0.44}, "0": {"HSE06": 2.76, "HISS": 2.87, "TASK": 2.37, "r²SCAN": 2.31}, "−1": {"HSE06": 0.71, "HISS": 1.0, "TASK": 0.85, "r²SCAN": 0.94}}, "charge_states": [{"charge": "+2", "formation_energy_eV": {"HSE06": 4.35, "HISS": 3.93, "r²SCAN": 5.08}, "in_HSE06": {"net_spin_moment_mu_B": 0, "atoms": [{"atom": "C252", "bonds_angstrom": {"N16": 1.211}, "iao_charge": 0.23}, {"atom": "Si15", "bonds_angstrom": {"O207": 1.59, "C32": 1.792, "C14": 1.814}, "bond_angles_degrees": [116.1, 116.9, 125.4], "iao_charge": 1.42, "iao_charge_in_the_clean_stack": 1.38}, {"atom": "N16", "bonds_angstrom": {"C252": 1.211, "Si9": 1.873, "Si29": 2.121}, "bond_angles_degrees": [113.6, 114.4, 115.6], "iao_charge": -0.53, "iao_charge_in_the_clean_stack": -1.08}], "new_bonds_angstrom": {"N16–C252": 1.21}, "broken_bonds_angstrom": {"Si15–N16": 2.51}, "largest_move_of_a_host_atom_angstrom": {"within 5 Å": 0.47, "beyond": 0.08}, "localised_orbitals": [{"eV": 1.51, "spin": "both", "filling": 0.0, "share_on_the_near_atoms": 0.82, "largest_shares": {"C252": 0.45, "N16": 0.1, "Si15": 0.07}}, {"eV": 1.77, "spin": "both", "filling": 0.0, "share_on_the_near_atoms": 0.74, "largest_shares": {"C252": 0.32, "Si15": 0.15, "N16": 0.1, "Si29": 0.06}}], "included_correction_for_periodic_images_eV": 0.24, "near_atoms_angstrom": {"O210": [0.04, 0.27, 0.12], "Si168": [-0.4, 0.74, -1.38], "Si11": [0.69, 0.56, 1.58], "C252": [-0.88, -2.16, 0.51], "O237": [-1.81, 0.07, -1.8], "O239": [0.69, 0.44, -2.49], "H164": [1.55, -2.28, 0.34], "O196": [-0.62, 2.34, -1.42], "N2": [2.26, -0.2, 1.77], "N12": [0.74, 2.3, 1.82], "C30": [-0.34, -0.15, 3.04], "N16": [-1.42, -2.42, 1.56], "Si1": [2.34, -1.95, 1.55], "O229": [2.31, -1.41, -2.24], "O226": [-2.6, 2.47, 0.16], "N10": [-3.12, -0.18, 1.81], "Si178": [1.32, -0.77, -3.34], "Si29": [-0.22, -1.97, 3.26], "Si9": [-3.21, -1.88, 1.67], "O207": [-0.32, -4.64, 0.27], "Si15": [-1.2, -4.92, 1.57], "C32": [-0.28, 4.81, 3.08], "C14": [-2.97, 4.8, 1.59]}}, "change of HSE06's formation energy in a cell of twice the area, eV": 0.01, "higher_forms_without_the_electronic_search": {"r²SCAN": [{"eV_higher": 0.2, "net_spin_moment_mu_B": 0, "new_bonds_angstrom": {"Si9–C252": 2.0, "O223–C252": 1.12}, "broken_bonds_angstrom": {"Si9–O223": 3.12, "Si176–O223": 3.13}}, {"eV_higher": 0.98, "net_spin_moment_mu_B": 0, "new_bonds_angstrom": {"Si166–C252": 1.97, "Si179–O196": 1.78, "O197–C252": 1.12}, "broken_bonds_angstrom": {"Si166–O197": 3.04, "Si179–O197": 3.18}}]}}, {"charge": "+1", "formation_energy_eV": {"HSE06": 4.32, "HISS": 4.32, "r²SCAN": 4.59}, "in_HSE06": {"net_spin_moment_mu_B": 1, "atoms": [{"atom": "C252", "bonds_angstrom": {"O210": 1.172, "Si168": 1.985, "Si11": 2.044}, "bond_angles_degrees": [111.2, 114.6, 134.2], "iao_charge": -0.03}, {"atom": "O210", "bonds_angstrom": {"C252": 1.172}, "iao_charge": -0.12, "iao_charge_in_the_clean_stack": -0.89}, {"atom": "Si11", "bonds_angstrom": {"N2": 1.725, "N12": 1.727, "C30": 1.855, "C252": 2.044}, "bond_angles_degrees": [102.0, 107.1, 108.1, 109.9, 112.3, 116.6], "iao_charge": 1.27, "iao_charge_in_the_clean_stack": 1.48}, {"atom": "Si168", "bonds_angstrom": {"O239": 1.574, "O196": 1.582, "O237": 1.591, "C252": 1.985}, "bond_angles_degrees": [98.9, 103.7, 111.6, 111.7, 114.2, 116.0], "iao_charge": 1.71, "iao_charge_in_the_clean_stack": 1.84}], "new_bonds_angstrom": {"Si11–C252": 2.04, "Si168–C252": 1.99, "O210–C252": 1.17}, "broken_bonds_angstrom": {"Si11–O210": 2.75, "Si168–O210": 2.65}, "largest_move_of_a_host_atom_angstrom": {"within 5 Å": 1.47, "beyond": 0.21}, "hirshfeld_spins": {"O210": 0.38, "C252": 0.19, "Si168": 0.1, "Si11": 0.09}, "hyperfine_couplings_MHz": [{"atom": "Si168", "isotope": "Si-29", "isotropic": -169.1, "principal_values": [-200.3, -153.7, -153.5]}, {"atom": "O210", "isotope": "O-17", "isotropic": -30.8, "principal_values": [-173.3, 35.6, 45.3]}, {"atom": "C252", "isotope": "C-13", "isotropic": -52.9, "principal_values": [-82.0, -71.0, -5.8]}, {"atom": "Si11", "isotope": "Si-29", "isotropic": -48.9, "principal_values": [-79.7, -34.2, -32.9]}], "localised_orbitals": [{"eV": 0.34, "spin": "down", "filling": 0.0, "share_on_the_near_atoms": 0.91, "largest_shares": {"O210": 0.33, "C252": 0.22, "Si11": 0.1, "Si168": 0.09}}, {"eV": 2.14, "spin": "up", "filling": 0.0, "share_on_the_near_atoms": 0.95, "largest_shares": {"C252": 0.52, "O210": 0.24}}, {"eV": 2.34, "spin": "down", "filling": 0.0, "share_on_the_near_atoms": 0.94, "largest_shares": {"C252": 0.5, "O210": 0.26}}], "included_correction_for_periodic_images_eV": 0.12, "near_atoms_angstrom": {"C252": [-0.02, -0.05, -0.04], "O210": [-0.19, -1.21, -0.15], "Si11": [0.73, 0.53, 1.77], "Si168": [-0.47, 0.9, -1.72], "O237": [-1.85, 0.17, -2.06], "O239": [0.74, 0.57, -2.67], "N2": [2.27, -0.25, 1.79], "H164": [1.67, -2.34, 0.33], "O196": [-0.67, 2.46, -1.54], "N12": [0.73, 2.25, 1.83], "C30": [-0.36, -0.22, 3.08], "Si1": [2.35, -2.02, 1.59], "O229": [2.31, -1.32, -2.29], "O226": [-2.54, 2.5, 0.16], "N10": [-3.06, -0.27, 1.81], "N16": [-1.45, -2.72, 1.85], "Si178": [1.34, -0.74, -3.43]}}, "change of HSE06's formation energy in a cell of twice the area, eV": 0.03, "higher_forms_without_the_electronic_search": {"HSE06": [{"eV_higher": 0.08, "net_spin_moment_mu_B": 1, "new_bonds_angstrom": {"Si9–C252": 1.94, "O223–C252": 1.2}, "broken_bonds_angstrom": {"Si9–O223": 2.91}}], "r²SCAN": [{"eV_higher": 0.1, "net_spin_moment_mu_B": 1, "new_bonds_angstrom": {"Si168–C252": 1.95, "Si189–C252": 1.97, "O237–C252": 1.19}, "broken_bonds_angstrom": {"Si168–O237": 2.78, "Si189–O237": 2.66}}, {"eV_higher": 0.15, "net_spin_moment_mu_B": 1, "new_bonds_angstrom": {"Si9–C252": 1.94, "O223–C252": 1.21}, "broken_bonds_angstrom": {"Si9–O223": 2.91}}, {"eV_higher": 0.69, "net_spin_moment_mu_B": 1, "new_bonds_angstrom": {"Si189–C252": 1.88, "O237–C252": 1.21}, "broken_bonds_angstrom": {"Si189–O237": 2.93}}, {"eV_higher": 0.88, "net_spin_moment_mu_B": 1, "new_bonds_angstrom": {"N16–C252": 1.36}}]}}, {"charge": "0", "formation_energy_eV": {"HSE06": 4.48, "HISS": 4.62, "r²SCAN": 4.54}, "in_HSE06": {"net_spin_moment_mu_B": 0, "atoms": [{"atom": "C252", "bonds_angstrom": {"O210": 1.221, "Si168": 1.893, "Si11": 1.897}, "bond_angles_degrees": [111.4, 111.9, 136.6], "iao_charge": -0.18}, {"atom": "Si11", "bonds_angstrom": {"N2": 1.76, "N12": 1.761, "C30": 1.893, "C252": 1.897}, "bond_angles_degrees": [105.4, 106.3, 109.4, 110.3, 111.1, 114.3], "iao_charge": 1.24, "iao_charge_in_the_clean_stack": 1.48}, {"atom": "O210", "bonds_angstrom": {"C252": 1.221}, "iao_charge": -0.36, "iao_charge_in_the_clean_stack": -0.89}, {"atom": "Si168", "bonds_angstrom": {"O239": 1.599, "O196": 1.607, "O237": 1.615, "C252": 1.893}, "bond_angles_degrees": [104.0, 107.0, 107.7, 109.1, 111.1, 118.0], "iao_charge": 1.65, "iao_charge_in_the_clean_stack": 1.84}], "new_bonds_angstrom": {"Si11–C252": 1.9, "Si168–C252": 1.89, "O210–C252": 1.22}, "broken_bonds_angstrom": {"Si11–O210": 2.61, "Si168–O210": 2.6}, "largest_move_of_a_host_atom_angstrom": {"within 5 Å": 1.46, "beyond": 0.21}, "localised_orbitals": [{"eV": 0.04, "spin": "both", "filling": 1.0, "share_on_the_near_atoms": 0.87, "largest_shares": {"O210": 0.35, "C252": 0.18, "Si168": 0.08, "Si11": 0.07}}, {"eV": 3.46, "spin": "both", "filling": 0.0, "share_on_the_near_atoms": 0.81, "largest_shares": {"C252": 0.37, "O210": 0.23, "Si11": 0.07}}], "included_correction_for_periodic_images_eV": 0.0, "near_atoms_angstrom": {"C252": [0.0, 0.0, 0.0], "O210": [-0.13, -1.21, -0.08], "Si168": [-0.47, 0.86, -1.62], "Si11": [0.7, 0.52, 1.68], "O237": [-1.87, 0.18, -2.03], "O239": [0.66, 0.56, -2.72], "N2": [2.28, -0.25, 1.8], "H164": [1.73, -2.38, 0.31], "O196": [-0.68, 2.45, -1.6], "N12": [0.73, 2.28, 1.84], "C30": [-0.35, -0.21, 3.08], "Si1": [2.35, -2.01, 1.57], "O229": [2.33, -1.29, -2.3], "O226": [-2.54, 2.49, 0.15], "N10": [-3.06, -0.27, 1.82], "N16": [-1.46, -2.74, 1.88], "Si178": [1.3, -0.74, -3.41]}}, "change of HSE06's formation energy in a cell of twice the area, eV": 0.0, "higher_forms_without_the_electronic_search": {"r²SCAN": [{"eV_higher": 0.11, "net_spin_moment_mu_B": 0, "new_bonds_angstrom": {"Si168–C252": 1.88, "Si189–C252": 1.89, "O237–C252": 1.23}, "broken_bonds_angstrom": {"Si168–O237": 2.74, "Si189–O237": 2.59}}, {"eV_higher": 0.43, "net_spin_moment_mu_B": 0, "new_bonds_angstrom": {"Si9–C252": 1.9, "H163–C252": 1.08, "O223–C252": 1.31}, "broken_bonds_angstrom": {"Si9–O223": 2.86, "C14–H163": 2.66}}, {"eV_higher": 1.16, "net_spin_moment_mu_B": 0, "new_bonds_angstrom": {"Si9–C252": 1.93, "O223–C252": 1.29}, "broken_bonds_angstrom": {"Si9–O223": 2.85}}, {"eV_higher": 2.29, "net_spin_moment_mu_B": 0, "new_bonds_angstrom": {"Si189–C252": 1.89, "O237–C252": 1.33}, "broken_bonds_angstrom": {"Si189–O237": 2.44}}]}}, {"charge": "−1", "formation_energy_eV": {"HSE06": 7.39, "HISS": 7.8, "r²SCAN": 6.81}, "in_HSE06": {"net_spin_moment_mu_B": 1, "atoms": [{"atom": "C252", "bonds_angstrom": {"H163": 1.077, "O223": 1.348, "Si9": 1.819}, "bond_angles_degrees": [112.3, 118.3, 129.3], "iao_charge": -0.3}, {"atom": "Si9", "bonds_angstrom": {"N16": 1.734, "N10": 1.777, "C252": 1.819, "C28": 1.89}, "bond_angles_degrees": [101.8, 103.7, 105.1, 112.7, 116.7, 117.0], "iao_charge": 1.25, "iao_charge_in_the_clean_stack": 1.49}, {"atom": "O223", "bonds_angstrom": {"C252": 1.348, "Si176": 1.635}, "bond_angles_degrees": [119.7], "iao_charge": -0.58, "iao_charge_in_the_clean_stack": -0.9}, {"atom": "C14", "bonds_angstrom": {"Si27": 1.791, "Si13": 1.799, "Si15": 1.806}, "bond_angles_degrees": [108.3, 109.4, 118.7], "iao_charge": -1.23, "iao_charge_in_the_clean_stack": -1.04}, {"atom": "H163", "bonds_angstrom": {"C252": 1.077}, "iao_charge": 0.18, "iao_charge_in_the_clean_stack": 0.22}], "new_bonds_angstrom": {"Si9–C252": 1.82, "H163–C252": 1.08, "O223–C252": 1.35}, "broken_bonds_angstrom": {"Si9–O223": 2.87, "C14–H163": 3.27}, "largest_move_of_a_host_atom_angstrom": {"within 5 Å": 2.59, "beyond": 0.97}, "hirshfeld_spins": {"C252": 0.56, "O223": 0.14, "Si9": 0.09}, "hyperfine_couplings_MHz": [{"atom": "C252", "isotope": "C-13", "isotropic": 72.7, "principal_values": [1.5, 3.5, 213.2]}, {"atom": "H163", "isotope": "H-1", "isotropic": -57.2, "principal_values": [-91.1, -55.5, -25.0]}, {"atom": "O223", "isotope": "O-17", "isotropic": -12.9, "principal_values": [-59.7, 9.7, 11.3]}, {"atom": "Si9", "isotope": "Si-29", "isotropic": 45.3, "principal_values": [37.8, 46.8, 51.2]}], "localised_orbitals": [{"eV": 0.93, "spin": "up", "filling": 1.0, "share_on_the_near_atoms": 0.75, "largest_shares": {"C14": 0.32, "C252": 0.2, "O223": 0.09}}, {"eV": 1.36, "spin": "down", "filling": 1.0, "share_on_the_near_atoms": 0.67, "largest_shares": {"C14": 0.54}}, {"eV": 1.97, "spin": "up", "filling": 1.0, "share_on_the_near_atoms": 0.84, "largest_shares": {"C252": 0.33, "C14": 0.26, "O223": 0.11}}], "included_correction_for_periodic_images_eV": 0.06, "near_atoms_angstrom": {"O210": [0.03, 0.23, 0.12], "Si168": [-0.41, 0.7, -1.37], "Si11": [0.67, 0.54, 1.6], "O239": [0.71, 0.32, -2.47], "O237": [-1.81, 0.03, -1.87], "H164": [1.54, -2.29, 0.37], "O196": [-0.6, 2.29, -1.5], "N2": [2.25, -0.21, 1.77], "N12": [0.74, 2.29, 1.82], "C30": [-0.33, -0.18, 3.05], "Si1": [2.29, -1.97, 1.6], "N10": [-3.03, -0.23, 1.83], "O226": [-2.5, 2.51, 0.17], "N16": [-1.34, -2.7, 1.88], "O229": [1.74, -2.0, -2.58], "Si178": [1.05, -0.88, -3.46], "Si9": [-2.91, -1.99, 1.66], "H163": [-2.56, -2.91, -0.65], "C252": [-3.35, -2.57, 0.0], "Si13": [-3.06, 3.06, 1.61], "Si15": [-1.31, -4.45, 1.63], "Si176": [4.85, -1.76, 0.03], "O223": [-4.56, -2.62, -0.6], "C28": [-3.92, -2.69, 3.11], "C14": [-2.94, 4.86, 1.63], "Si27": [-3.86, -4.59, 3.03]}}, "change of HSE06's formation energy in a cell of twice the area, eV": -0.03, "higher_forms_without_the_electronic_search": {"r²SCAN": [{"eV_higher": 0.36, "net_spin_moment_mu_B": 1, "new_bonds_angstrom": {"Si11–C252": 1.78, "Si168–C252": 1.8, "O210–C252": 1.32}, "broken_bonds_angstrom": {"Si11–O210": 2.45, "Si168–O210": 2.69}}, {"eV_higher": 0.41, "net_spin_moment_mu_B": 1, "new_bonds_angstrom": {"Si166–C252": 1.81, "Si179–C252": 1.8, "O197–C252": 1.32}, "broken_bonds_angstrom": {"Si166–O197": 2.63, "Si179–O197": 2.75}}, {"eV_higher": 0.76, "net_spin_moment_mu_B": 1, "new_bonds_angstrom": {"Si168–C252": 1.79, "Si189–C252": 1.82, "O237–C252": 1.31}, "broken_bonds_angstrom": {"Si168–O237": 2.78, "Si189–O237": 2.55}}, {"eV_higher": 1.03, "net_spin_moment_mu_B": 1, "new_bonds_angstrom": {"Si11–C252": 1.77, "Si168–C252": 1.79, "O210–C252": 1.35}, "broken_bonds_angstrom": {"Si11–O210": 2.24, "Si168–O210": 2.39}}, {"eV_higher": 1.18, "net_spin_moment_mu_B": 1, "new_bonds_angstrom": {"Si9–C252": 1.8, "O223–C252": 1.4}, "broken_bonds_angstrom": {"Si9–O223": 2.88}}]}}, {"charge": "−2", "formation_energy_eV": {"HSE06": 11.02, "HISS": 11.97, "r²SCAN": 10.02}, "in_HSE06": {"net_spin_moment_mu_B": 0, "atoms": [{"atom": "C252", "bonds_angstrom": {"H163": 1.088, "O223": 1.458, "Si9": 1.821, "Si176": 1.823}, "bond_angles_degrees": [61.7, 111.2, 115.0, 115.4, 118.7, 123.9], "iao_charge": -0.61}, {"atom": "Si9", "bonds_angstrom": {"N16": 1.753, "N10": 1.785, "C252": 1.821, "C28": 1.904}, "bond_angles_degrees": [101.9, 104.7, 108.5, 110.4, 114.9, 115.4], "iao_charge": 1.27, "iao_charge_in_the_clean_stack": 1.49}, {"atom": "O223", "bonds_angstrom": {"C252": 1.458, "Si176": 1.711}, "bond_angles_degrees": [69.7], "iao_charge": -0.73, "iao_charge_in_the_clean_stack": -0.9}, {"atom": "C14", "bonds_angstrom": {"Si27": 1.789, "Si13": 1.792, "Si15": 1.803}, "bond_angles_degrees": [108.6, 109.4, 119.4], "iao_charge": -1.25, "iao_charge_in_the_clean_stack": -1.04}, {"atom": "H163", "bonds_angstrom": {"C252": 1.088}, "iao_charge": 0.19, "iao_charge_in_the_clean_stack": 0.22}], "new_bonds_angstrom": {"Si9–C252": 1.82, "H163–C252": 1.09, "Si176–C252": 1.82, "O223–C252": 1.46}, "broken_bonds_angstrom": {"Si9–O223": 2.9, "C14–H163": 2.52}, "largest_move_of_a_host_atom_angstrom": {"within 5 Å": 1.61, "beyond": 0.76}, "localised_orbitals": [{"eV": 0.77, "spin": "both", "filling": 1.0, "share_on_the_near_atoms": 0.84, "largest_shares": {"O223": 0.4, "C252": 0.09, "C28": 0.08, "H163": 0.07}}, {"eV": 1.81, "spin": "both", "filling": 1.0, "share_on_the_near_atoms": 0.77, "largest_shares": {"C14": 0.35, "O223": 0.11, "C252": 0.1}}, {"eV": 1.99, "spin": "both", "filling": 1.0, "share_on_the_near_atoms": 0.84, "largest_shares": {"C252": 0.22, "C14": 0.18, "O223": 0.16, "C8": 0.09}}], "included_correction_for_periodic_images_eV": 0.36, "near_atoms_angstrom": {"O210": [0.04, 0.26, 0.11], "Si168": [-0.42, 0.74, -1.37], "Si11": [0.68, 0.54, 1.59], "O237": [-1.8, 0.05, -1.87], "O239": [0.69, 0.41, -2.5], "H164": [1.55, -2.27, 0.36], "O196": [-0.63, 2.33, -1.49], "N2": [2.26, -0.2, 1.77], "N12": [0.75, 2.28, 1.83], "C30": [-0.33, -0.18, 3.04], "Si1": [2.36, -1.98, 1.56], "N10": [-3.04, -0.24, 1.81], "O229": [1.83, -1.85, -2.42], "N16": [-1.35, -2.7, 1.87], "O226": [-2.53, 2.51, 0.17], "Si178": [1.1, -0.85, -3.4], "Si9": [-2.94, -2.01, 1.63], "O223": [-3.99, -1.68, -1.06], "C252": [-3.78, -2.54, 0.1], "Si13": [-3.06, 3.06, 1.62], "Si15": [-1.3, -4.46, 1.64], "H163": [-3.71, -3.61, -0.11], "Si176": [5.27, -1.71, -0.08], "C28": [-3.9, -2.7, 3.12], "C14": [-2.93, 4.85, 1.65], "Si27": [-3.86, -4.59, 3.04]}}, "change of HSE06's formation energy in a cell of twice the area, eV": -0.04, "higher_forms_without_the_electronic_search": {"r²SCAN": [{"eV_higher": 0.34, "net_spin_moment_mu_B": 0, "new_bonds_angstrom": {"Si9–C252": 1.77, "H163–C252": 1.08, "O223–C252": 1.41}, "broken_bonds_angstrom": {"Si9–O223": 2.9, "C14–H163": 2.64}}, {"eV_higher": 0.37, "net_spin_moment_mu_B": 0, "new_bonds_angstrom": {"Si9–C252": 1.83, "Si176–C252": 1.83, "O223–C252": 1.29}, "broken_bonds_angstrom": {"Si9–O223": 2.76, "Si176–O223": 2.78}}, {"eV_higher": 1.52, "net_spin_moment_mu_B": 0, "new_bonds_angstrom": {"Si9–C252": 1.77, "O223–C252": 1.4}, "broken_bonds_angstrom": {"Si9–O223": 2.88}}]}}], "to_add_to_HSE06's_formation_energies_eV": {"with C from 4H-SiC that is in equilibrium with the element Si": 0.55}, "charges_tried_and_not_held": {"r²SCAN": {"−3": "an electron lay in the stack's own empty states, wholly or in part"}}, "agreement_of_the_functionals": {"formation_energies_of_one_sign": "5 of 5"}, "run_times": ["r²SCAN relaxation in our DFT code, 43 runs (251 to 252 atoms): 35 to 754 s each on 16 vCPUs (AMD EPYC, AMD EPYC 9755, Intel Xeon, Intel Xeon 6975P-C).", "search of the defect's forms with the learned potential PET-MAD, 2 runs (252 atoms): 785 to 863 s each on 16 vCPUs (AMD EPYC).", "r²SCAN single point with a search for lower states in our DFT code, 11 runs (251 to 252 atoms): 76 to 486 s each on 16 vCPUs (AMD EPYC, AMD EPYC 9755, Intel Xeon).", "r²SCAN rough single points on the proposed forms in our DFT code, 4 runs (252 atoms): 45 to 157 s each on 16 vCPUs (AMD EPYC, Intel Xeon).", "r²SCAN relaxation in our DFT code, 2 runs (252 atoms): 16 to 17 s each on one H100.", "relaxations with a learned potential, and not DFT, 10 runs (252 atoms): 7 to 18 s each on one shared H100.", "HSE06 relaxation in our DFT code, 7 runs (251 to 252 atoms): 230 to 1,103 s each on 16 vCPUs (AMD EPYC, Intel Xeon).", "HSE06 single point with a search for lower states in our DFT code (251 atoms): 25 s on one H200.", "HSE06 single point with a search for lower states in our DFT code, 11 runs (252 atoms): 785 to 2,985 s each on 16 vCPUs (AMD EPYC, Intel Xeon, Intel Xeon 6975P-C, Intel Xeon Platinum 8488C).", "HISS single point with a search for lower states in our DFT code, 5 runs (252 atoms): 836 to 1,910 s each on 16 vCPUs (AMD EPYC, Intel Xeon).", "HISS single point with a search for lower states in our DFT code (251 atoms): 45 s on one H200.", "TASK single point with a search for lower states in our DFT code, 6 runs (251 to 252 atoms): 71 to 365 s each on 16 vCPUs (AMD EPYC, Intel Xeon).", "HSE06 relaxation in our DFT code (502 atoms): 31 s on one H200.", "HSE06 relaxation in our DFT code, 3 runs (503 atoms): 447 to 931 s each on 32 vCPUs (AMD EPYC).", "HSE06 relaxation in our DFT code, 2 runs (503 atoms): 55 to 58 s each on one H100."]}